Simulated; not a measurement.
{"formula": "AlAsO4", "space_group": "P2_1", "property": "band gap", "method": {"name": "HSE06, without phonons or spin–orbit coupling, but for the values that name the coupling", "program": "dft"}, "notes": ["Coordinates of k are in the reciprocal axes of the conventional cell."], "caution": "The crystal's structure or ground state is in some doubt; see the notes after the results.", "values": {"band_gap_eV": 6.28, "gap_type": "indirect, but nearly direct", "valence_top_at": "zone-boundary point k = (0, 0, 0.5)", "conduction_bottom_at": "Γ", "least_direct_gap_eV": 6.3, "least_direct_gap_at": "Γ", "band_gap_with_spin_orbit_eV": 6.28}, "structure": {"cell": {"a": 5.067, "b": 8.558, "c": 5.189, "beta": 119.17}, "sites": [["Al", "2a", 0.0582, 0, 0.3286], ["As", "2a", 0.2684, 0.6266, 0.324], ["O", "2a", 0.0611, 0.5058, 0.4074], ["O", "2a", 0.1446, 0.8086, 0.296], ["O", "2a", 0.2399, 0.5693, 0.0031], ["O", "2a", 0.3674, 0.1225, 0.4177]], "relaxed_in": "r²SCAN", "starting_structure": "a calculated one from the Alexandria database"}, "ground_state": {"method": "r²SCAN", "program": "dft", "energy_above_hull_meV_per_atom": 24, "band_gap_eV": 5.04, "magnetic_order": "none"}, "notes_on_the_results": {"notes": ["Spin–orbit coupling doesn't change the gap in r²SCAN on this structure, and so is taken not to change HSE06's.", "The remaining notes are on the crystal's structure and ground state.", "The crystal lies 24 meV per atom above another structure of this formula, a measured one (COD 9008401) in space group P3_221."], "on_the_method": {"known_error": "In our tests on 19 crystals other than halides to which it gave over 6 eV, HSE06 missed the measured gap, mostly an edge of absorption, by 0.65 eV on average, and was usually too narrow."}}, "run_times": {"this_property": ["HSE06 single point with band energies (12 atoms, 32 k-points, bands at 1 k-point): 19 s on 16 vCPUs (Intel Xeon).", "r²SCAN+SOC single point with band energies (12 atoms, 48 k-points, with a search for the band edges over many further k-points): 44 s on 16 vCPUs (Intel Xeon).", "Together these used 17 vCPU-minutes.", "Of these, the runs added for a study of the band edges with spin–orbit coupling (methods run: r²SCAN+SOC) used 12 vCPU-minutes.", "A calculation may also rest on runs that weren't added for it."]}}